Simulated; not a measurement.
{"title": "HF splitting its H–F bond, from starts over ZnF₂ and O, on fluorinated wurtzite ZnO(0001), with 5.6 bridging F per nm²", "sort": "a cation's further halogenation", "process": "chemical etching, by neutral molecules or atoms in a vacuum, with no ions, light or solvent", "equation": "*ZnF₂ + HF(g) → *ZnF₂–F + H (on 1 O), where F109 is shared with Zn100 and Zn97", "notation": "A star marks an atom that is bound to the rest of the solid, a dot a dangling bond, and (g) one molecule or atom in the gas. A cation is written with every halogen that touches it, shared ones included, and without its other anions, so that isn't its valence.", "surface": "fluorinated wurtzite ZnO(0001), with 5.6 bridging F per nm².", "molecules": ["HF, hydrogen fluoride"], "series": [{"series": "A molecule parts over two of the surface's atoms (the proton's relay: none; the surface: fluorinated wurtzite ZnO(0001), with 5.6 bridging F per nm²; the site: 1; the cation's halogens: F₂; the atoms to which its halves are drawn: Zn and O)", "what_changes": "the etchant", "here": "HF"}, {"series": "A molecule parts over two of the surface's atoms (the etchant: HF; the surface: fluorinated wurtzite ZnO(0001), with 5.6 bridging F per nm²; the site: 1; the cation's halogens: F₂; the atoms to which its halves are drawn: Zn and O)", "what_changes": "the proton's relay", "here": "none"}, {"series": "A molecule parts over two of the surface's atoms (the etchant: HF; the proton's relay: none; the cation's halogens: F₂; the atoms to which its halves are drawn: a cation and O)", "what_changes": "the surface and its site", "here": "fluorinated wurtzite ZnO(0001), with 5.6 bridging F per nm²; site 1, Zn and O"}], "method": {"slab": "The slab was cut from the bulk crystal, with 4 bilayers, of which the lowest 2 are held. It has one F for every two top Zn, at places that were sought with the learned potential PET-MAD and ranked in r²SCAN+rVV10. Its back has H on half of the O, which fills its bands. For this record DFT relaxed all but the 54 held atoms of the slab's 108 (Zn₄₈H₆O₄₈F₆), in a periodic cell of 11.17 by 11.17 Å at 120° (1.08 nm²) that is 27.5 Å high. The cell's sides and the held atoms' places were set beforehand, with our DFT code, another plane-wave PAW code.", "dft": "Plane-wave PAW DFT in VASP 6.6.1, with a cutoff of 500 eV, the Γ point alone, Gaussian smearing of 0.01 eV and a dipole correction. Each gas is one molecule in a box, at the same cutoff. The PAW datasets are VASP's F_GW_new, H_GW, O_GW_new and Zn_GW, whose projectors are applied in real space on slabs. Structures were converged on r²SCAN+rVV10's own forces, to 0.03 eV/Å unless a doubt says otherwise, by our optimiser, in which a learned potential only chooses the next point. Each energy is then a single point from a fresh start, with its total moment held at a whole number. Where a closed shell on a slab had orbitals that polarise easily, or a narrow gap, a start with opposed moments was tried too, and a triplet if that won, if the gap was narrow or, in r²SCAN+rVV10, if one atom had filled and empty levels close together. A molecule with a small gap was tried at other total moments. Other methods began from r²SCAN+rVV10's moments, and on a slab kept an open shell's total. The lowest state is given, and that search can miss a lower one. The values in HSE06-D3(BJ), rev-vdW-DF2 and RPBE are such single points on r²SCAN+rVV10's structures, and not those methods' own minima or saddles. RPBE has no dispersion term, so can put a state that dispersion binds, as it does a large adsorbed molecule, far too high. Short launches in RPBE start each run, seed its spins, and print the charges of r²SCAN+rVV10's orbitals, which they then hold still. Their energies and forces, of which VASP can warn, aren't used. HSE06's exact exchange is on VASP's coarser grid (PRECFOCK = Fast), which by an estimate puts about 1% of such cases off by 0.02 to 0.05 eV, or over 10% of a small value.", "search": "Paths were searched with the potential PET-MAD (PET-MAD-S 1.6, learned from r²SCAN without spin), with D3(BJ) added. From 3 choices of reacting atoms it relaxed 240 poses with the bonds half made, tried to climb from 4 of them to saddles, and drove the bonds from 78 other starts, and found 0 paths. One of the lowest paths was then tried in DFT. A path, or another reaction altogether, may exist. Beside those counts, a second search from 23 new starts, with another learned potential, offered DFT one further path.", "zero_point_terms": "They are harmonic, from the vibrations of 11 atoms at and around the reacting bonds, with all the others held. DFT's are from central differences of 0.03 Å, which soften the turning of an X–H, so that a free H₂'s or HF's reads up to about 200i cm⁻¹. "}, "known_errors": ["This sort of step hasn't been checked against measurements. Where 17 saddles from the same search were set against experiments, mostly for small molecules on silicon and metals, r²SCAN+rVV10's energy from the gas was off by 0.38 eV on average (70% of their mean size), and too low in 16. These checks, and any counts of repeated searches, are from calculations in our DFT code, another code. The quickest 26 of 28 steps that were searched afresh in both codes had the same sort of outcome, though in one a search found only a part of the path. Their r²SCAN+rVV10 barriers and other energies differed by a mean 0.018 eV (under 2%), and by at most 0.05 eV but for two reaction energies (0.13 and 0.28 eV), whose searches probably found different products. The other 2 weren't compared.", "In a random 44 steps with a whole barrier, a harder search from another seed moved that by a mean 0.04 eV (3%), and lowered no highest saddle by over 0.05 eV, but in two it found only a barrier 0.3 or 0.5 eV (5 or 48%) higher. Of eight with a partial or stray path, it lowered one by 1.05 eV (75% of those barriers' mean). Of 11 with no barrier, it gave a saddle in one. ", "Energies are electronic ones, extrapolated to no smearing, with no zero-point, thermal or entropy terms and no spin–orbit coupling. They hold for this slab and coverage, and the slab's size wasn't varied for this case."], "doubts": ["The slab is undoped, so the field of the crystal's spontaneous polarisation isn't screened by carriers."], "reacting_bonds": {"mechanism_searched": "The molecule's F goes to Zn. Its H is drawn towards O, but may end elsewhere.", "where_the_product's_search_began": "over two bonded atoms", "bonds_to_form": ["Zn91–F109"], "bonds_to_break": ["F109–H110"], "pairs_that_the_search_drew_together": ["O82–H110"], "bonds_free_to_break_or_stay": ["Zn91–O82"]}, "outcome": "No path for this step was found, so the barrier is unknown. The search ended thus: “It reacted in another way first.” The product is the lowest that a separate search with the potential found, relaxed by DFT.", "values": [{"quantity": "barrier", "definition": "No path was found.", "eV": null}, {"quantity": "adsorption energy", "definition": "The energy of the adsorbed complex less that of the reactants apart. It's negative where the gas binds, before it reacts. Only places near the reacting sites were searched.", "eV": {"HSE06-D3(BJ)": -0.95, "rev-vdW-DF2": -0.9, "RPBE": -0.57}, "zero_point_term_to_add_eV": {"r²SCAN+rVV10": 0.05}}, {"quantity": "reaction energy"}], "states": {"about": "All of these are r²SCAN+rVV10's, unless a key names another method. An atom's number is its place in the cell, and a bonded neighbour is any atom within about 1.3 times the sum of the covalent radii, which at a saddle can be a mere contact. Energies count from the surface before the step, with any arriving gas far away. Stiff vibrations are the harmonic ones above 1300 cm⁻¹, of the atoms around the reacting bonds alone. A slab's gap and edges are those of the whole thin slab at its k-points, surface states and underside included, so they aren't the material's own. Where a molecule has no bound empty level, its LUMO is a state of its box. The dipole is the whole cell's, and is positive where its positive end is on top. Bader's charges are from VASP's smooth valence density, in basins that critic2 found, and in tests lay up to 0.23 e from those of our DFT code (about 6% of Si's, and 10% of H's). ", "in_order": [{"state": "the surface before the step", "is": "a minimum", "lengths_Å": {"Zn91–O82": 2.04}, "bonded_neighbours_Å": {"O82": "Zn100 1.94, Zn70 2.01, Zn94 2.04, Zn91 2.04", "Zn91": "O87 1.98, O82 2.04, O79 2.04, F105 2.18, F108 2.19"}, "bader_charges_e": {"O82": -1.24, "Zn91": 1.36}, "gap_eV": {"r²SCAN+rVV10": 1.59, "HSE06-D3(BJ)": 2.91}, "band_edges_from_the_vacuum_eV": {"r²SCAN+rVV10": {"highest_filled": -6.81, "lowest_empty": -5.22}, "HSE06-D3(BJ)": {"highest_filled": -7.64, "lowest_empty": -4.73}}, "dipole_e_Å": -1.21}, {"state": "the arriving gas", "is": "a molecule of HF", "lengths_Å": {"F109–H110": 0.92}, "stiff_vibrations_per_cm": [4055], "bonded_neighbours_Å": {"F109": "H110 0.92", "H110": "F109 0.92"}, "bader_charges_e": {"F109": -0.77, "H110": 0.77}, "homo_lumo_gap_eV": {"r²SCAN+rVV10": 9.72, "HSE06-D3(BJ)": 10.73}}, {"state": "the adsorbed complex", "is": "a minimum off the path, the lowest that was found with the gas whole, which may lie at another site", "lengths_Å": {"F109–H110": 1.07, "F109–Zn99": 2.03, "H110–F105": 1.23}, "stiff_vibrations_per_cm": [1839], "bonded_neighbours_Å": {"Zn99": "O81 1.91, O90 1.93, O87 1.93, F109 2.03", "F105": "H110 1.23, Zn91 2.20, Zn94 2.21", "F109": "H110 1.07, Zn99 2.03", "H110": "F109 1.07, F105 1.23"}, "bader_charges_e": {"Zn99": 1.29, "F105": -0.78, "F109": -0.78, "H110": 0.75, "sum over the atoms from the gas": -0.03}, "gap_eV": {"r²SCAN+rVV10": 1.61, "HSE06-D3(BJ)": 2.93}, "dipole_e_Å": -1.32, "other_bonds_since_the_reactants": "Zn99–F109 and F105–H110 formed, and Zn99–F105 parted"}, {"state": "the surface after the step", "is": "a minimum", "lengths_Å": {"Zn91–F109": 2.03, "F109–H110": 2.19, "O82–H110": 0.97, "Zn91–O82": 3.01}, "stiff_vibrations_per_cm": [3621], "bonded_neighbours_Å": {"O82": "H110 0.97, Zn70 2.01, Zn100 2.06, Zn94 2.08", "Zn91": "F108 1.98, F109 2.03, F105 2.18, O79 2.02, O87 2.03", "F109": "Zn91 2.03, Zn100 2.12, Zn97 2.28", "H110": "O82 0.97"}, "bader_charges_e": {"O82": -1.27, "Zn91": 1.39, "F109": -0.77, "H110": 0.62, "sum over the atoms from the gas": -0.15}, "gap_eV": {"r²SCAN+rVV10": 1.63, "HSE06-D3(BJ)": 2.95}, "band_edges_from_the_vacuum_eV": {"r²SCAN+rVV10": {"highest_filled": -6.92, "lowest_empty": -5.3}, "HSE06-D3(BJ)": {"highest_filled": -7.78, "lowest_empty": -4.83}}, "dipole_e_Å": -1.27, "other_bonds_since_the_reactants": "Zn97–F109 and Zn100–F109 formed"}]}, "structures": {"about": "Positions in Å of the reacting groups and the atoms that hold them, with the vacuum along +z. The minima and saddles are r²SCAN+rVV10's. The slab is periodic in its plane, so two bonded atoms may be printed a cell apart.", "the surface before the step": "Zn70 1.78 3.19 12.96; O79 1.80 -0.04 14.97; O82 1.80 3.19 14.97; O87 -1.06 1.58 14.62; Zn91 0.69 1.58 15.55; Zn94 0.69 4.80 15.55; Zn97 3.72 -0.04 15.31; Zn100 3.71 3.19 15.31; F105 -0.29 3.19 16.65; F108 -0.29 -0.04 16.65", "the surface after the step": "Zn70 1.79 3.22 12.81; O79 1.73 -0.26 14.96; O82 1.90 3.63 14.77; O87 -0.91 1.48 14.72; Zn91 0.67 1.15 15.96; Zn94 0.64 5.09 15.55; Zn97 3.63 0.06 15.46; Zn100 3.74 3.10 15.51; F105 0.01 3.15 16.53; F108 -0.47 -0.21 16.82; F109 2.52 1.72 16.56; H110 1.33 3.04 15.28"}, "run_times": ["search for the step's paths with the learned potential PET-MAD and D3(BJ), 2 runs (110 atoms): 3,913 to 6,390 s each on 16 vCPUs (AMD EPYC).", "starts for a second search with the learned potential PET-MAD and D3(BJ), 2 runs (110 atoms): 269 to 291 s each on 8 vCPUs (AMD EPYC).", "searches for saddles and their ends with a learned potential, and not DFT, 2 runs (110 atoms): 103 to 116 s each on one shared H100.", "single points on a second search's paths with the learned potential PET-MAD and D3(BJ), 2 runs (110 atoms): 68 to 119 s each on 4 vCPUs (AMD EPYC).", "r²SCAN+rVV10 relaxation in VASP, with the learned potential PET-MAD choosing the steps, 5 runs (108 to 110 atoms): 555 to 5,297 s each on 32 vCPUs (AMD EPYC, Intel Xeon).", "r²SCAN+rVV10 single point in VASP, after a rough start in RPBE, 5 runs (108 to 110 atoms): 566 to 1,227 s each on 32 vCPUs (AMD EPYC, Intel Xeon).", "r²SCAN+rVV10 relaxation of a molecule in VASP, with the learned potential PET-MAD choosing the steps (2 atoms): 112 s on 8 vCPUs (AMD EPYC).", "r²SCAN+rVV10 single point of a molecule in VASP, after a rough start in RPBE (2 atoms): 94 s on 8 vCPUs (AMD EPYC).", "r²SCAN+rVV10 search for saddles and their ends in VASP, with the learned potential PET-MAD choosing the steps, 2 runs (110 atoms): 18,273 to 27,600 s each on 32 vCPUs (AMD EPYC).", "search for the lowest product with the learned potential PET-MAD and D3(BJ) (110 atoms): 428 s on 16 vCPUs (AMD EPYC).", "rev-vdW-DF2 single point of a molecule in VASP, after a rough start in RPBE (2 atoms): 34 s on 8 vCPUs (AMD EPYC).", "RPBE single point of a molecule in VASP, after a rough start in RPBE (2 atoms): 20 s on 8 vCPUs (AMD EPYC).", "HSE06-D3(BJ) single point of a molecule in VASP, after a rough start in RPBE (2 atoms): 30 s on 8 vCPUs (AMD EPYC).", "rev-vdW-DF2 single point in VASP, after a rough start in RPBE, 4 runs (108 to 110 atoms): 631 to 700 s each on 16 vCPUs (AMD EPYC, Intel Xeon).", "RPBE single point in VASP, after a rough start in RPBE, 4 runs (108 to 110 atoms): 544 to 784 s each on 16 vCPUs (AMD EPYC).", "HSE06-D3(BJ) single point in VASP, after a rough start in RPBE, 4 runs (108 to 110 atoms): 1,101 to 2,386 s each on 32 vCPUs (AMD EPYC, Intel Xeon).", "r²SCAN+rVV10 force constants by finite differences in VASP, 4 runs (108 to 110 atoms): 9,898 to 13,842 s each on 32 vCPUs (AMD EPYC, Intel Xeon).", "r²SCAN+rVV10 force constants by finite differences in VASP (2 atoms): 263 s on 8 vCPUs (AMD EPYC)."]}